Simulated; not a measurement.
{"formula": "RuIr7", "space_group": "Fm-3m", "property": "relaxed structure and formation energy", "method": {"name": "r²SCAN", "program": "dft", "known_error": "On alloys and other crystals with few anions or none in our tests, it missed measured formation enthalpies by 0.05 eV per atom and volumes by 1.5% on average. Its competing phases and elements may have used any of our builds. Put on one zero, their energies agreed within 0.13 meV per atom in nine of ten, but about one magnetic run in fifty ended in another state."}, "notes": ["A learned potential took the relaxation's first steps, and DFT finished it. No distortion of lower symmetry was looked for, except any that an order of spins or orbitals brings, so the crystal may be unstable against one.", "The values with spin–orbit coupling rest on a further run, with no atom moved. All the others leave it out.", "The hull is built from a list of measured and predicted phases of these elements, in the same method. Most of those were relaxed by a learned potential and then loosely by DFT, which in a few left the potential's cell as it was.", "In our tests the cohesive energies of 22 transition metals missed by 0.4 eV per atom on average, and a compound carries its elements' errors in proportion.", "The states at the Fermi level are averaged over about 0.1 eV.", "A label such as Ir1 counts that element's sites, in the structure's order.", "The formation energy is relative to hcp Ru and fcc Ir.", "Our list of phases has no other structure of this formula, so none was compared."], "values": {"formation_energy_eV_per_atom": -0.026, "energy_above_hull_meV_per_atom": 6, "cohesive_energy_eV_per_atom": 7.05, "band_gap_eV": 0.0, "states_at_fermi_level_per_eV_per_atom": 0.83, "unenhanced_sommerfeld_coefficient_mJ_per_K2_per_mol_of_atoms": 1.95, "density_g_per_cm3": 21.26, "volume_Å3_per_atom": 14.12, "magnetic_order": "none", "formation_energy_with_spin_orbit_eV_per_atom": -0.032, "band_gap_with_spin_orbit_eV": 0.0, "states_at_fermi_level_with_spin_orbit_per_eV_per_atom": 0.85, "dimensions_of_bonding": 3, "is_polar": false, "nearest_neighbours_Å": {"Ir–Ir": 2.71, "Ru–Ir": 2.71}, "neighbours": {"Ru": "12 Ir at 2.71 Å [cuboctahedron]", "Ir1": "12 Ir at 2.71 Å [cuboctahedron]", "Ir2": "2 Ru at 2.71 Å and 10 Ir at 2.71 Å [cuboctahedron]"}, "lowest_mixture_of_other_formulas": [{"formula": "RuIr8", "space_group": "I4/mmm", "share_of_atoms": 0.75, "formation_energy_eV_per_atom": -0.03, "structure_is_from": "Alexandria"}, {"formula": "RuIr5", "space_group": "Cmmm", "share_of_atoms": 0.25, "formation_energy_eV_per_atom": -0.038, "structure_is_from": "Alexandria"}], "energy_above_that_mixture_meV_per_atom": 6}, "structure": {"cell": {"a": 7.674}, "sites": [["Ru", "4a", 0, 0, 0], ["Ir", "4b", 0.5, 0.5, 0.5], ["Ir", "24d", 0, 0.25, 0.25]], "relaxed_in": "r²SCAN", "before_relaxation": {"source": "a calculated one from the Alexandria database", "space_group": "Fm-3m", "cell": {"a": 7.729}, "sites": [["Ru", "4a", 0, 0, 0], ["Ir", "4b", 0.5, 0.5, 0.5], ["Ir", "24d", 0, 0.25, 0.25]]}}, "notes_on_the_results": {"notes": ["The relaxed crystal is itself among the listed phases, one from Alexandria.", "No lower state came from starting with parallel or opposed spins."]}, "run_times": {"relaxation_and_ground_state": ["The learned potential PET-MAD, first guess at the structure, which DFT may not use (8 atoms): 11 s on 4 vCPUs (AMD EPYC).", "r²SCAN single point, 15 runs: from 5 s (8 atoms, 7×7×7 k-mesh, light settings) to 36 s (16 atoms, 216 k-points, spin-polarised, light settings) on 4 vCPUs, summing to 2.6 min.", "r²SCAN single point (16 atoms, 256 k-points, spin-polarised, light settings): 11 s on 16 vCPUs (AMD EPYC).", "r²SCAN relaxation (8 atoms, 7×7×7 k-mesh, 5 steps): 8 s on 4 vCPUs (AMD EPYC).", "r²SCAN single point with band energies (8 atoms, 432 k-points, bands at 72 k-points): 10 s on 4 vCPUs (AMD EPYC).", "r²SCAN single point with density of states (8 atoms, 6×6×6 k-mesh, 12×12×12 k-mesh for the density of states): 9 s on 4 vCPUs (AMD EPYC).", "r²SCAN+SOC single point with density of states (8 atoms, 6×6×6 k-mesh, 12×12×12 k-mesh for the density of states): 10 s on 16 vCPUs (AMD EPYC).", "Together these used 19 vCPU-minutes."]}}